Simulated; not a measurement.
{"formula": "Tl3AcSb2Te6", "space_group": "C2/m", "property": "electric field gradients and quadrupole couplings", "method": {"name": "r²SCAN+rVV10", "program": "dft", "known_error": "In our tests on 74 crystals, 83 quadrupole couplings of various elements lay typically 10% from the measured ones, and within 25% four times in five, though small ones can be far off."}, "notes": ["The gradients are for atoms at rest. Vzz is the tensor's principal value of largest size. A coupling is the size of eQVzz/h, for the isotope's tabulated quadrupole moment Q (Stone, IAEA, INDC(NDS)-0833, 2021). A site's number counts its element's sites in the structure's order.", "Spin–orbit coupling is left out, which can move the gradients at and beside Tl, Sb and Te. In our tests it moved some heavy elements' by next to nothing, and Bi's in Bi₂Se₃ by over half.", "We haven't compared a gradient at Tl1, Tl2 and Ac with measurement, so the known error doesn't cover it.", "The remaining notes are on the crystal's structure and ground state.", "Without spin–orbit coupling, a narrow gap in r²SCAN+rVV10 of a compound of Sb, Te, Hg or Tl can be too wide as well as too narrow.", "With spin–orbit coupling a gap in r²SCAN+rVV10 is usually too narrow, so it needn't be nearer the real one than the gap without."], "values": {"sites": {"Tl1": {"Vzz_1e21_V_per_m2": -7.49, "asymmetry": 0.06}, "Tl2": {"Vzz_1e21_V_per_m2": -4.71, "asymmetry": 0.74}, "Ac": {"Vzz_1e21_V_per_m2": 8.35, "asymmetry": 0.59}, "Sb": {"Vzz_1e21_V_per_m2": -2.88, "asymmetry": 0.42, "Vzz_axis": "at 53° to its shortest bond (to Te)", "isotope": "121Sb", "quadrupole_coupling_size_MHz": 37.8, "highest_NQR_line_MHz": 11.0}, "Te1": {"Vzz_1e21_V_per_m2": -28.0, "asymmetry": 0.21}, "Te2": {"Vzz_1e21_V_per_m2": -26.4, "asymmetry": 0.12}}}, "structure": {"cell": {"a": 7.934, "b": 13.623, "c": 8.309, "beta": 108.3}, "sites": [["Tl", "2a", 0, 0, 0], ["Tl", "4g", 0, 0.3416, 0], ["Ac", "2d", 0, 0.5, 0.5], ["Sb", "4h", 0, 0.1667, 0.5], ["Te", "4i", 0.2181, 0, 0.7176], ["Te", "8j", 0.2469, 0.1764, 0.2734]], "relaxed_in": "r²SCAN+rVV10", "starting_structure": "a calculated one from the Alexandria database"}, "ground_state": {"method": "r²SCAN+rVV10", "program": "dft", "energy_above_hull_meV_per_atom": 34, "magnetic_order": "none"}, "notes_on_the_results": {"notes": ["By Löwdin's projections, Sb's p orbital along the axis of Vzz holds 0.89 electrons, and the two across it 0.87 each on average. These counts move charge from anions to cations, so they compare only between sites with like neighbours, and to about 0.03 electron. In our tests an imbalance of under 0.2 electron followed the gradient poorly."]}, "run_times": {"this_property": ["r²SCAN+rVV10 single point with electric field gradients (12 atoms, 100 k-points): 8 s on 16 vCPUs (AMD EPYC).", "r²SCAN+rVV10 single point (12 atoms, 100 k-points): 18 s on 16 vCPUs (AMD EPYC).", "Together these used 6.9 vCPU-minutes."]}}